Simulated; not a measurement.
{"formula": "Sc4Ti3O12", "space_group": "P1", "property": "second-order optical susceptibility", "method": {"name": "r²SCAN perturbation theory to third order, for the electrons at low frequency with the ions held", "program": "The DFT code, with our own scripts for the figures over directions", "known_error": "In our tests on 17 crystals with gaps over 1.5 eV in r²SCAN, a main entry was typically 15% from the one measured with infrared light and at worst 3 times it, in NaNO₂, and small entries were far rougher."}, "notes": ["The response has local fields but no excitons, and keeps r²SCAN's own gap, which is about 3.3 eV on its k-mesh, though a mesh can miss the band edges.", "d is half of χ⁽²⁾, in Voigt's notation with x along a and y in the plane of a and b. Symmetry, and Kleinman's at low frequency, gives the entries that aren't listed, and all change sign in the inverted crystal.", "A powder's d is Kurtz and Perry's root mean square over orientations, which ignores phase matching. The largest d is a size, without its sign.", "The remaining notes are on the crystal's structure and ground state.", "In a wide-gap oxide of Ti, V, Nb, Ta, Mo or W, the gap in r²SCAN is typically 0 to 15% below the measured edge of absorption, by our tests."], "structure": {"cell": {"a": 5.9, "b": 5.964, "c": 6.047, "alpha": 99.46, "beta": 99.46, "gamma": 99.23}, "sites": [["Sc", "1a", 0, 0, 0], ["Sc", "1a", 0.0885, 0.5581, 0.2518], ["Sc", "1a", 0.5379, 0.2988, 0.193], ["Sc", "1a", 0.6964, 0.826, 0.4801], ["Ti", "1a", 0.237, 0.0824, 0.5354], ["Ti", "1a", 0.3799, 0.6953, 0.8724], ["Ti", "1a", 0.7577, 0.3969, 0.7302], ["O", "1a", 0.0671, 0.5955, 0.8984], ["O", "1a", 0.2057, 0.261, 0.2992], ["O", "1a", 0.3012, 0.7737, 0.5581], ["O", "1a", 0.3524, 0.9964, 0.9846], ["O", "1a", 0.4299, 0.3697, 0.7609], ["O", "1a", 0.4641, 0.6295, 0.1807], ["O", "1a", 0.5731, 0.126, 0.4758], ["O", "1a", 0.7016, 0.7491, 0.8108], ["O", "1a", 0.8083, 0.2817, 0.022], ["O", "1a", 0.8169, 0.5037, 0.4577], ["O", "1a", 0.9669, 0.8691, 0.286], ["O", "1a", 0.987, 0.1101, 0.6848]], "relaxed_in": "r²SCAN", "starting_structure": "a calculated one from the Alexandria database"}, "values": {"powder_d_pm_per_V": 4.25, "largest_d_with_pump_and_harmonic_polarised_alike_pm_per_V": 8.1, "light_polarised_for_that_d": "at θ = 80° from z and φ = −23° from x", "d_pm_per_V": {"d11": 6.61, "d12": 2.5, "d13": 1.99, "d16": -1.68, "d31": 0.97, "d33": -0.5, "d22": 0.16, "d23": -0.13, "d32": -0.09, "d14": -0.03}, "refractive_indices_for_light_polarised": {"at θ = 27° from z and φ = 73° from x": 2.276, "at θ = 79° from z and φ = −39° from x": 2.31, "at θ = 65° from z and φ = −134° from x": 2.357}, "miller_ratio_pm_per_V": 0.051}, "ground_state": {"method": "r²SCAN", "program": "dft", "energy_above_hull_meV_per_atom": 16, "magnetic_order": "none"}, "notes_on_the_results": {"notes": ["Miller's ratio is the powder's d over the cube of the mean linear susceptibility. The run bounds its own numerical error at 0.01 pm/V in an entry of d."]}, "run_times": {"this_property": ["r²SCAN DFPT Raman tensors and χ⁽²⁾ with their ground state (19 atoms, 3×3×3 k-mesh, further k-points of its own for the field's response): 92 s on 16 vCPUs (AMD EPYC)."]}}